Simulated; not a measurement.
{"formula": "Cu2HgSnTeSe3", "space_group": "Cm", "property": "Bader charges", "method": {"name": "r²SCAN+rVV10, with Bader's analysis of the density", "program": "our DFT code", "known_error": "In our tests on over 100 crystals, our DFT code's and VASP's mean charges of an element differed by 0.01 e in the median, and by about 0.3 e at most, in perchlorates, where our DFT code's match a calculation with all the electrons."}, "notes": ["A Bader charge is not an oxidation state: in a salt it's usually smaller, and in an alloy it also counts how the atoms share the space.", "Our own script averages the atoms' charges, and gives any maximum of the density on a bond between two like atoms of a non-metal or metalloid to those atoms.", "Electrons between the atoms, as in an electride, count as an atom's unless the density has a maximum there.", "The values leave out spin–orbit coupling.", "The remaining notes are on the crystal's structure and ground state.", "r²SCAN+rVV10 puts Cu's and Ag's filled d levels too high, so such a compound's gap is typically 0.6 to 1.1 eV too narrow, and can close."], "structure": {"cell": {"a": 8.397, "b": 8.381, "c": 7.146, "beta": 125.48}, "sites": [["Cu", "4b", 0, 0.2364, 0], ["Hg", "2a", 0.4911, 0, 0.4811], ["Sn", "2a", 0.9775, 0, 0.482], ["Te", "2a", 0.381, 0, 0.7807], ["Se", "2a", 0.8841, 0, 0.7686], ["Se", "4b", 0.3507, 0.2574, 0.2053]], "relaxed_in": "r²SCAN+rVV10", "starting_structure": "a calculated one from the Open Quantum Materials Database"}, "values": {"mean_charges_e": {"Cu": 0.37, "Hg": 0.33, "Sn": 1.09, "Te": -0.3, "Se": -0.62}, "mean_basin_volumes_Å3": {"Cu": 15.8, "Hg": 26.9, "Sn": 23.2, "Te": 35.4, "Se": 29.2}}, "ground_state": {"method": "r²SCAN+rVV10", "program": "our DFT code", "energy_above_hull_meV_per_atom": 30, "magnetic_order": "none"}, "run_times": {"this_property": ["Our DFT code, r²SCAN+rVV10 single point with Bader charges (8 atoms, 420 k-points): 24 s on 16 vCPUs (AMD EPYC)."]}}